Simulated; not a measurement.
{"material": "amorphous SiO₂/largely crystalline HfO₂ with an oxide layer of 50% Ge and 50% In", "family": "dipole layers between amorphous silica and largely crystalline hafnia", "design": {"dopant": "In", "codopant": "Ge", "share": 50}, "added_cations_1e14_per_cm2": {"Ge": 3.63, "In": 3.63}, "method": "Learned potentials made this structure. NEP89 quenched the two films, and PET-MAD relaxed them, and then, with every mass set to 25 u, melted the middle of the stack at 5000 K, held it at 3200 K for 4.5 ps, cooled it to 1400 K in 9 ps and then to 100 K, and relaxed it. r²SCAN at 500 eV (PAW, Γ point, dipole correction) then relaxed it for up to 12 steps, towards 0.12 eV/Å. Atoms tagged 0 stayed where the potentials put them, and those tagged 2 moved as one body. The undoped stacks' and crystalline oxides' values were calculated beforehand in the DFT code, with the same PAW files. A threshold shift is the vacuum step of a blank, which is the same stack with a layer of HfO₂, less this stack's.", "check_against_measurements": "This method missed its check: for six elements, differences between mean shifts were 0.32 V off, where 0.25 was allowed and predicting no change gives 0.44. That supports a large change's direction, and not its size. The other quantities are unchecked. No measured shift was compared for Ge. No measured shift was compared for In.", "limits": "There is no silicon channel, gate metal or fixed charge, and the layer was put at the interface by hand. The potentials have no explicit long-range electrostatics. PET-MAD's energies favour large dipoles more than r²SCAN's do, so it probably exaggerates differences between layers. The slab's free faces can set its gap. The melt's height is fixed by an assumed volume for each oxide, which the added thickness mostly repeats.", "note": "This is one small glass. Its step scatters from glass to glass by 0.6 to 1.2 V, depending on the layer, so only the mean of many is a prediction. A state's shares are as the DFT code divides it among the atoms, and another division would give other shares.", "zero_of_the_shifts": "The blank only adds HfO₂ to HfO₂, which should shift nothing, yet its vacuum step lies 0.26 ± 0.05 V from that of the stack with no layer, for an unknown cause. So the zero of these shifts is unsure by about that much, and those from the blank were mostly more negative than the measured ones. This layer's mean shift is negative from the blank and positive from the stack with no layer, so the calculation doesn't show which way it moves a threshold.", "threshold_shift_of_all_cells_V": {"mean": -0.031, "standard_error": 0.067, "cells": 126, "mean_from_the_stack_with_no_layer": 0.234}, "r2SCAN": {"vacuum_step_hafnia_less_silica_eV": 0.119, "slab_gap_eV": 2.466, "highest_filled_state_shares": {"O": 0.96, "Si": 0.0, "Hf": 0.04, "Ge": 0.0, "In": 0.0}, "lowest_empty_state_shares": {"O": 0.56, "Si": 0.04, "Hf": 0.03, "Ge": 0.04, "In": 0.34}, "threshold_shift_V": -0.893, "largest_force_left_eV_per_angstrom": 0.077, "dopants": {"Ge": {"effective_coordination_number": 4.23, "oxygen_bond_angstrom": 1.781, "share_of_its_oxygens_on_Si": 0.21, "share_of_its_oxygens_on_Hf": 0.64}, "In": {"effective_coordination_number": 4.16, "oxygen_bond_angstrom": 2.103, "share_of_its_oxygens_on_Si": 0.5, "share_of_its_oxygens_on_Hf": 0.5}}, "Si_O_Si_bridges": 42, "oxygens_on_one_Si": 12, "O_O_bonds": 0}, "structure_from_the_learned_potentials": {"cell_angstrom": [10.5, 10.5, 29.0], "elements": "O O O O O O Si O O O O Si O Si O O O O O O Si Si O O O Si O O Si Si O O Si O O O Si Si O O O Si O Si O Si O O O O O Si Si Si O O Si Si O Si O Si O Si O O O Si O O O Si O O O Hf O O O Hf Hf Hf O O O Hf Hf O O O O O O O O O O O Hf O O Hf O Hf O Hf O O Hf Hf O O Hf O O Hf Hf Hf O O O O O Hf Hf Hf O O O O O O Hf O O O Hf Hf O O Hf Hf O O Ge O In Ge In O O In In O O O O O O O O Ge O Ge O O", "tags": "1000110101101101010001000110101111010011010010111001100011011011001000101211222212112122121222211111122121122121211221122221211112122112111222121111111111111111111111", "positions_angstrom": [[1.883, 3.626, 11.423], [0.661, 9.747, 8.143], [6.392, 0.08, 5.878], [7.056, 6.276, 7.768], [1.272, 0.966, 15.548], [6.488, 4.514, 9.676], [3.548, 4.322, 8.389], [1.045, 1.44, 12.725], [1.014, 5.761, 5.52], [2.271, 9.158, 10.618], [6.818, 5.674, 11.94], [2.032, 4.522, 5.819], [3.841, 8.964, 12.791], [6.478, 9.366, 9.909], [0.21, 8.219, 6.025], [8.541, 2.102, 9.407], [8.786, 9.761, 6.867], [3.414, 5.248, 9.707], [6.623, 9.384, 8.292], [3.448, 2.837, 9.037], [7.683, 5.137, 8.698], [3.727, 9.63, 11.288], [4.848, 4.446, 7.42], [6.923, 8.059, 5.942], [3.56, 4.6, 5.167], [10.233, 6.435, 9.499], [6.239, 4.23, 17.622], [0.083, 6.417, 7.931], [1.61, 10.114, 9.434], [8.781, 2.547, 7.892], [7.203, 8.034, 10.502], [2.72, 5.994, 12.123], [0.032, 0.686, 11.718], [9.333, 3.305, 14.813], [0.452, 0.403, 5.764], [9.184, 1.622, 11.807], [10.4, 6.648, 6.321], [6.131, 1.59, 6.445], [0.842, 5.568, 10.256], [0.809, 7.624, 12.722], [1.228, 3.154, 5.37], [2.258, 5.103, 10.859], [7.602, 1.926, 7.004], [0.953, 1.858, 6.331], [10.238, 7.891, 10.228], [5.069, 4.354, 5.814], [8.781, 5.759, 9.726], [4.938, 9.14, 10.328], [4.841, 3.998, 12.174], [2.431, 1.623, 6.94], [10.278, 2.245, 7.385], [2.496, 2.003, 15.622], [7.879, 1.668, 10.808], [3.51, 1.493, 8.132], [5.62, 2.829, 5.493], [5.017, 1.381, 7.599], [7.275, 7.244, 11.928], [6.241, 4.283, 11.308], [8.871, 6.285, 5.835], [1.662, 6.404, 13.308], [0.678, 0.682, 10.229], [7.275, 6.494, 6.176], [0.384, 8.313, 16.124], [10.094, 8.139, 11.845], [2.263, 4.556, 7.431], [8.531, 4.134, 7.76], [7.114, 0.245, 10.584], [10.399, 9.663, 6.697], [6.222, 5.468, 5.421], [3.064, 0.186, 8.942], [8.817, 7.317, 12.382], [7.186, 9.444, 6.757], [9.615, 1.428, 17.882], [4.147, 10.188, 23.821], [2.967, 6.69, 18.251], [9.403, 8.065, 19.752], [9.383, 2.542, 21.819], [7.643, 7.748, 23.775], [7.649, 10.191, 23.824], [5.894, 3.789, 23.403], [2.279, 2.342, 19.647], [7.646, 1.131, 22.298], [2.061, 3.284, 16.494], [7.858, 1.216, 19.907], [4.145, 2.495, 23.77], [0.597, 10.331, 17.197], [4.149, 6.375, 22.297], [9.396, 0.011, 22.01], [7.606, 9.108, 19.198], [4.144, 4.938, 23.829], [5.061, 8.004, 15.345], [2.389, 2.535, 21.818], [0.649, 4.935, 23.833], [9.391, 7.789, 21.818], [5.898, 0.012, 22.006], [6.436, 5.329, 15.01], [7.01, 2.843, 11.504], [0.902, 5.819, 17.037], [7.491, 3.598, 15.76], [7.703, 6.69, 20.157], [7.297, 1.694, 16.44], [5.899, 9.04, 23.396], [5.892, 2.539, 21.815], [4.519, 5.258, 18.149], [7.644, 4.94, 23.833], [9.451, 2.464, 19.693], [3.917, 1.234, 19.877], [0.639, 2.493, 23.774], [9.393, 3.79, 23.408], [5.942, 7.928, 19.716], [5.898, 5.26, 22.014], [3.868, 1.302, 16.258], [7.646, 6.378, 22.303], [4.955, 6.193, 19.87], [2.534, 6.934, 14.527], [2.4, 9.037, 23.396], [0.65, 6.372, 22.301], [7.784, 0.359, 18.086], [8.924, 9.75, 16.758], [2.405, 7.784, 21.811], [7.639, 2.497, 23.776], [4.153, 7.746, 23.769], [9.398, 5.263, 22.021], [3.816, 10.468, 18.201], [4.146, 1.126, 22.296], [1.476, 5.496, 18.919], [0.389, 6.581, 20.134], [6.165, 6.853, 17.642], [0.546, 3.674, 18.884], [0.655, 7.743, 23.768], [3.113, 4.167, 19.127], [2.398, 5.257, 22.011], [9.397, 9.042, 23.401], [0.61, 1.435, 20.3], [4.438, 9.057, 19.373], [0.647, 10.184, 23.827], [7.72, 5.366, 18.537], [2.25, 7.291, 16.438], [8.307, 4.054, 19.747], [2.394, 0.009, 22.007], [0.645, 1.125, 22.3], [2.395, 3.789, 23.404], [8.756, 4.54, 17.019], [5.899, 7.788, 21.811], [9.201, 8.027, 16.526], [2.001, 0.997, 18.168], [4.465, 4.423, 14.518], [5.214, 8.966, 13.869], [3.307, 2.38, 12.158], [6.433, 8.075, 13.018], [0.06, 9.343, 18.896], [0.134, 3.846, 16.543], [0.266, 3.264, 13.247], [0.749, 5.143, 13.767], [3.965, 0.702, 11.452], [2.983, 2.793, 14.199], [9.995, 9.723, 12.104], [3.961, 5.535, 16.198], [7.96, 7.47, 15.442], [2.531, 9.233, 17.099], [5.735, 2.778, 14.931], [5.644, 1.139, 15.794], [5.702, 0.067, 14.375], [6.335, 6.898, 15.852], [9.048, 7.03, 17.979], [5.738, 0.098, 17.358]]}, "structure_after_r2SCAN": {"cell_angstrom": [10.5, 10.5, 29.0], "elements": "O O O O O O Si O O O O Si O Si O O O O O O Si Si O O O Si O O Si Si O O Si O O O Si Si O O O Si O Si O Si O O O O O Si Si Si O O Si Si O Si O Si O Si O O O Si O O O Si O O O Hf O O O Hf Hf Hf O O O Hf Hf O O O O O O O O O O O Hf O O Hf O Hf O Hf O O Hf Hf O O Hf O O Hf Hf Hf O O O O O Hf Hf Hf O O O O O O Hf O O O Hf Hf O O Hf Hf O O Ge O In Ge In O O In In O O O O O O O O Ge O Ge O O", "tags": "1000110101101101010001000110101111010011010010111001100011011011001000101211222212112122121222211111122121122121211221122221211112122112111222121111111111111111111111", "positions_angstrom": [[2.049, 3.65, 11.481], [0.661, 9.747, 8.143], [6.392, 0.08, 5.878], [7.056, 6.276, 7.768], [1.744, 0.809, 15.414], [6.504, 4.49, 9.646], [3.548, 4.322, 8.389], [1.156, 1.417, 12.677], [1.014, 5.761, 5.52], [2.344, 9.169, 10.643], [6.961, 5.643, 11.884], [2.032, 4.522, 5.819], [3.988, 9.036, 12.822], [6.54, 9.326, 9.911], [0.21, 8.219, 6.025], [8.574, 2.072, 9.396], [8.786, 9.761, 6.867], [3.447, 5.274, 9.669], [6.623, 9.384, 8.292], [3.448, 2.837, 9.037], [7.683, 5.137, 8.698], [3.823, 9.616, 11.288], [4.848, 4.446, 7.42], [6.923, 8.059, 5.942], [3.56, 4.6, 5.167], [10.278, 6.368, 9.509], [6.693, 4.169, 17.491], [0.083, 6.417, 7.931], [1.632, 10.09, 9.445], [8.781, 2.547, 7.892], [7.344, 8.018, 10.447], [2.739, 6.159, 11.929], [0.094, 0.66, 11.735], [9.68, 3.218, 14.769], [0.452, 0.403, 5.764], [9.225, 1.546, 11.799], [10.4, 6.648, 6.321], [6.131, 1.59, 6.445], [0.832, 5.364, 10.177], [0.923, 7.68, 12.895], [1.228, 3.154, 5.37], [2.29, 5.112, 10.814], [7.602, 1.926, 7.004], [0.953, 1.858, 6.331], [10.449, 7.787, 10.29], [5.069, 4.354, 5.814], [8.788, 5.771, 9.716], [5.012, 9.047, 10.34], [4.951, 4.032, 12.134], [2.431, 1.623, 6.94], [10.278, 2.245, 7.385], [2.901, 1.904, 15.538], [7.94, 1.618, 10.806], [3.51, 1.493, 8.132], [5.62, 2.829, 5.493], [5.017, 1.381, 7.599], [7.43, 7.204, 11.863], [6.346, 4.267, 11.28], [8.871, 6.285, 5.835], [1.884, 6.452, 13.289], [0.697, 0.652, 10.225], [7.275, 6.494, 6.176], [0.846, 8.175, 15.998], [10.254, 8.097, 11.902], [2.263, 4.556, 7.431], [8.531, 4.134, 7.76], [7.152, 0.211, 10.573], [10.399, 9.663, 6.697], [6.222, 5.468, 5.421], [3.064, 0.186, 8.942], [8.965, 7.236, 12.339], [7.186, 9.444, 6.757], [10.071, 1.45, 17.697], [4.663, 10.095, 23.693], [3.436, 6.614, 18.191], [9.899, 7.992, 19.632], [9.899, 2.448, 21.691], [8.159, 7.655, 23.647], [8.165, 10.097, 23.696], [6.41, 3.696, 23.275], [2.778, 2.228, 19.528], [8.162, 1.037, 22.17], [2.426, 3.164, 16.408], [8.356, 1.124, 19.752], [4.66, 2.402, 23.642], [1.108, 10.187, 17.063], [4.665, 6.282, 22.169], [9.912, -0.082, 21.882], [8.092, 9.048, 19.048], [4.659, 4.845, 23.701], [5.392, 7.981, 15.31], [2.905, 2.442, 21.69], [1.165, 4.842, 23.705], [9.907, 7.696, 21.69], [6.414, -0.081, 21.878], [6.789, 5.325, 14.899], [7.08, 2.817, 11.472], [1.373, 5.692, 16.968], [7.848, 3.598, 15.675], [8.209, 6.628, 20.038], [7.709, 1.654, 16.288], [6.414, 8.947, 23.268], [6.408, 2.445, 21.687], [4.974, 5.191, 18.065], [8.16, 4.846, 23.705], [9.945, 2.362, 19.592], [4.415, 1.126, 19.735], [1.155, 2.4, 23.646], [9.909, 3.696, 23.28], [6.454, 7.88, 19.601], [6.414, 5.166, 21.885], [4.302, 1.257, 16.17], [8.162, 6.285, 22.175], [5.499, 6.102, 19.743], [2.957, 6.851, 14.392], [2.916, 8.944, 23.268], [1.166, 6.279, 22.173], [8.257, 0.306, 17.919], [9.434, 9.69, 16.634], [2.921, 7.691, 21.683], [8.154, 2.403, 23.648], [4.669, 7.652, 23.641], [9.913, 5.17, 21.893], [4.297, 10.356, 18.08], [4.662, 1.033, 22.168], [1.958, 5.397, 18.825], [0.867, 6.504, 20.001], [6.605, 6.803, 17.515], [1.035, 3.572, 18.819], [1.17, 7.65, 23.64], [3.609, 4.059, 19.006], [2.913, 5.164, 21.883], [9.913, 8.948, 23.273], [1.109, 1.324, 20.168], [4.915, 8.946, 19.244], [1.163, 10.091, 23.698], [8.173, 5.305, 18.434], [2.72, 7.144, 16.349], [8.831, 3.98, 19.582], [2.91, -0.084, 21.879], [1.161, 1.032, 22.172], [2.911, 3.695, 23.275], [9.172, 4.56, 16.866], [6.414, 7.694, 21.683], [9.649, 7.953, 16.389], [2.48, 0.883, 18.043], [4.785, 4.378, 14.447], [5.422, 8.956, 13.828], [3.502, 2.366, 12.089], [6.57, 8.027, 12.932], [0.543, 9.279, 18.779], [0.486, 3.638, 16.588], [0.567, 3.289, 13.251], [1.029, 5.168, 13.758], [4.107, 0.691, 11.338], [3.324, 2.717, 14.121], [10.086, 9.68, 12.101], [4.313, 5.471, 16.124], [8.348, 7.494, 15.316], [3.0, 9.11, 16.978], [6.098, 2.765, 14.826], [6.058, 1.11, 15.672], [6.034, 0.036, 14.25], [6.738, 6.899, 15.734], [9.496, 6.98, 17.851], [6.204, 0.023, 17.213]]}, "run_times": ["melt and quench of 2 cells with the learned potential PET-MAD, 64 runs (166 atoms): 2,093 to 8,731 s each on 4 vCPUs (AMD EPYC, Intel Xeon).", "r²SCAN relaxation, 128 runs (166 atoms): 123 to 1,197 s each on 16 vCPUs (AMD EPYC, Intel Xeon).", "HSE06 single point, 4 runs (166 atoms): 577 to 977 s each on 16 vCPUs (AMD EPYC, Intel Xeon)."]}